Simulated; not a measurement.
{"formula": "Ca2ZnAsP", "space_group": "Cmc2_1", "property": "infrared spectrum", "method": {"name": "r²SCAN, from the harmonic vibrations at Γ and the Born charges", "program": "dft", "known_error": "In our tests of r²SCAN on 200 measured infrared and Raman lines of 41 crystals, half of the frequencies were within 1.6% and nine in ten within 7%, soft ones worst, but no intensity was compared with a measurement."}, "notes": ["By symmetry, the optical modes are 5A2, seen in Raman spectra alone; and 9A1 + 4B1 + 9B2, seen in both Raman and infrared spectra.", "Only a few kinds of bond are examined in naming a mode's motion, so it may also stretch others.", "The lines are at their harmonic, transverse frequencies. Stability away from Γ wasn't calculated. Intensities are areas, averaged over directions and for a mole of the formula as it's written. A relative one has the largest as 100, and is null where symmetry forbids the line. Brackets give the direction of the field that is absorbed. Only the main shares of the kinetic energy are given.", "The remaining notes are on the crystal's structure and ground state.", "The gap in r²SCAN is typically 20 to 30% too narrow, by our tests."], "structure": {"cell": {"a": 4.141, "b": 15.839, "c": 6.933}, "sites": [["Ca", "4a", 0, 0.0289, 0], ["Ca", "4a", 0, 0.1999, 0.3196], ["Zn", "4a", 0, 0.4071, 0.1498], ["As", "4a", 0, 0.1711, 0.7435], ["P", "4a", 0, 0.4391, 0.7925]], "relaxed_in": "r²SCAN", "starting_structure": "a calculated one from the Open Quantum Materials Database"}, "values": {"infrared_active_lines": 22, "strongest_line_cm-1": 261, "its_intensity_km_per_mol": 430, "total_intensity_km_per_mol": 2206, "highest_polar_longitudinal_frequency_cm-1": 314, "lines": [{"frequency_cm-1": 88, "symmetry": "A1 (∥ c)", "relative_intensity": 5, "raman_active": true, "kinetic_energy": "Zn 78%, As 19%"}, {"frequency_cm-1": 92, "symmetry": "B2 (∥ b)", "relative_intensity": 4, "raman_active": true, "kinetic_energy": "Zn 58%, As 28%"}, {"frequency_cm-1": 97, "symmetry": "A2", "relative_intensity": null, "raman_active": true, "kinetic_energy": "As 48%, Zn 34%, Ca 17%"}, {"frequency_cm-1": 112, "symmetry": "A1 (∥ c)", "relative_intensity": 0, "raman_active": true, "kinetic_energy": "Zn 34%, Ca 34%, As 27%"}, {"frequency_cm-1": 120, "symmetry": "A1 (∥ c)", "relative_intensity": 5, "raman_active": true, "kinetic_energy": "Ca 62%, As 29%"}, {"frequency_cm-1": 122, "symmetry": "B2 (∥ b)", "relative_intensity": 0, "raman_active": true, "kinetic_energy": "As 51%, Zn 34%"}, {"frequency_cm-1": 132, "symmetry": "B1 (∥ a)", "relative_intensity": 0, "raman_active": true, "kinetic_energy": "Ca 81%"}, {"frequency_cm-1": 137, "symmetry": "A2", "relative_intensity": null, "raman_active": true, "kinetic_energy": "Ca 75%, Zn 20%"}, {"frequency_cm-1": 145, "symmetry": "B2 (∥ b)", "relative_intensity": 2, "raman_active": true, "kinetic_energy": "Ca 69%, Zn 23%"}, {"frequency_cm-1": 149, "symmetry": "A1 (∥ c)", "relative_intensity": 0, "raman_active": true, "kinetic_energy": "Ca 62%, P 17%, As 16%"}, {"frequency_cm-1": 154, "symmetry": "B1 (∥ a)", "relative_intensity": 5, "raman_active": true, "kinetic_energy": "Ca 40%, Zn 24%, As 21%"}, {"frequency_cm-1": 176, "symmetry": "A1 (∥ c)", "relative_intensity": 34, "raman_active": true, "kinetic_energy": "Ca 37%, Zn 30%, As 28%"}, {"frequency_cm-1": 182, "symmetry": "A2", "relative_intensity": null, "raman_active": true, "kinetic_energy": "Ca 91%"}, {"frequency_cm-1": 187, "symmetry": "B2 (∥ b)", "relative_intensity": 59, "raman_active": true, "kinetic_energy": "As 53%, Zn 39%", "motion": "stretches Zn–As"}, {"frequency_cm-1": 189, "symmetry": "A1 (∥ c)", "relative_intensity": 15, "raman_active": true, "kinetic_energy": "Ca 72%, As 22%"}, {"frequency_cm-1": 197, "symmetry": "B2 (∥ b)", "relative_intensity": 49, "raman_active": true, "kinetic_energy": "Ca 73%"}, {"frequency_cm-1": 209, "symmetry": "B2 (∥ b)", "relative_intensity": 33, "raman_active": true, "kinetic_energy": "P 44%, Ca 43%"}, {"frequency_cm-1": 214, "symmetry": "B1 (∥ a)", "relative_intensity": 73, "raman_active": true, "kinetic_energy": "Zn 45%, As 42%", "motion": "stretches Zn–As"}, {"frequency_cm-1": 214, "symmetry": "A2", "relative_intensity": null, "raman_active": true, "kinetic_energy": "Zn 43%, As 40%", "motion": "stretches Zn–As"}, {"frequency_cm-1": 232, "symmetry": "A1 (∥ c)", "relative_intensity": 9, "raman_active": true, "kinetic_energy": "Ca 47%, P 34%"}, {"frequency_cm-1": 232, "symmetry": "A2", "relative_intensity": null, "raman_active": true, "kinetic_energy": "P 87%"}, {"frequency_cm-1": 242, "symmetry": "A1 (∥ c)", "relative_intensity": 17, "raman_active": true, "kinetic_energy": "P 49%, Ca 28%, As 17%"}, {"frequency_cm-1": 245, "symmetry": "B2 (∥ b)", "relative_intensity": 24, "raman_active": true, "kinetic_energy": "Ca 72%, P 23%"}, {"frequency_cm-1": 253, "symmetry": "A1 (∥ c)", "relative_intensity": 77, "raman_active": true, "kinetic_energy": "P 68%, Ca 24%", "motion": "stretches Zn–P"}, {"frequency_cm-1": 261, "symmetry": "B1 (∥ a)", "relative_intensity": 100, "raman_active": true, "kinetic_energy": "P 62%, Ca 37%"}, {"frequency_cm-1": 279, "symmetry": "B2 (∥ b)", "relative_intensity": 2, "raman_active": true, "kinetic_energy": "Ca 75%, P 19%"}, {"frequency_cm-1": 282, "symmetry": "B2 (∥ b)", "relative_intensity": 0, "raman_active": true, "kinetic_energy": "P 94%", "motion": "stretches Zn–P"}]}, "ground_state": {"method": "r²SCAN", "program": "dft", "energy_above_hull_meV_per_atom": 5, "magnetic_order": "none"}, "notes_on_the_results": {"notes": ["The Born charges, as means over directions and each element's atoms, are 2.24 for Ca, 1.64 for Zn, −2.97 for As and −3.15 for P. A line's dipole needn't follow from the mean Born charges, since their principal values run from 1.43 to 3.35 for Ca."]}, "run_times": {"this_property": ["r²SCAN DFPT Γ-point phonons, permittivity and Born charges with their ground state (10 atoms, 135 k-points, further k-points of its own for the field's response): 50 s on 16 vCPUs (AMD EPYC)."]}}